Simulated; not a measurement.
{"formula": "TiCoIrPt", "space_group": "Pmmm", "property": "optical response and colour of a metal", "method": {"name": "r²SCAN", "program": "dft", "known_error": "In our tests on 21 metals, its reflectance near 633 nm missed the measured one by 4 percentage points in the median, but by 19 to 28 in copper, TiN and AuAl₂, and in an earlier test by 38 in VN."}, "notes": ["The spectrum is that of independent particles, without local fields or spin–orbit coupling. The free electrons' damping isn't calculated, but taken as 0.1 eV. The transitions between bands are smeared by 0.1 eV, and their lifetimes, which would smooth peaks and dips, are left out.", "A reflectance is a flat surface's at normal incidence, and the colour is that of its mirror reflection in daylight. They and ε are means over polarisations. The film is free-standing and has that mean ε, and the sunlight is AM1.5G. The sphere is far smaller than the wavelength, and a value for a range is a mean over photon energy.", "These are the figures of the magnetic order that is given, and can change much with that order. The plasma energy and colour can be far off if the moments are false.", "The lowest plasmon is taken as the first energy at which ε₁ rises through zero with an ε₂ under 2, or under 5 if that zero is sharp. The strongest peak of energy loss can lie far higher. Over 8 eV ε₁ often grazes zero, so the plasmon can be many eV wide, and another zero could have counted. Its energy hasn't been tested against measurement.", "The remaining notes are on the crystal's structure and ground state.", "r²SCAN can give a metal moments that are too large, or that the real one lacks, and can choose the wrong order."], "structure": {"cell": {"a": 3.671, "b": 3.872, "c": 3.886}, "sites": [["Ti", "1a", 0, 0, 0], ["Co", "1g", 0, 0.5, 0.5], ["Ir", "1f", 0.5, 0.5, 0], ["Pt", "1d", 0.5, 0, 0.5]], "relaxed_in": "r²SCAN", "starting_structure": "a calculated one from the Alexandria database"}, "values": {"unscreened_plasma_energy_of_free_electrons_eV": 4.36, "least_unscreened_plasma_energy_over_polarisations_eV": 3.35, "polarisation_of_plasmon_and_onset": "along a", "lowest_plasmon_eV": 12.48, "interband_onset_eV": null, "reflectance_percent": {"450 nm": 64, "550 nm": 60, "633 nm": 60, "650 nm": 59}, "permittivity_at_633_nm": {"ε1": 15, "ε2": 37}, "interband_ε2": {"0.5 eV": 40, "0.75 eV": 33, "1 eV": 39, "1.25 eV": 32, "1.5 eV": 28, "2 eV": 37, "3 eV": 34, "5 eV": 7.7}, "colour_CIELAB": {"L*": 82, "a*": 1, "b*": -3, "C*": 3}, "sunlight_absorbed_by_an_opaque_piece_percent": 39, "daylight_through_a_10_nm_film_percent": 10, "width_of_hyperbolic_range_eV": 0.0, "absorption_of_a_small_sphere_in_water_um2_per_um3": {"400 to 700 nm": 6.6, "700 to 1350 nm": 3.4}, "mean_interband_ε2_from_800_to_2500_nm": 34}, "ground_state": {"method": "r²SCAN", "program": "dft", "energy_above_hull_meV_per_atom": 0, "magnetic_order": "antiferromagnetic"}, "notes_on_the_results": {"notes": ["The free electrons' plasma energy is 4.36 eV (5.2 along a, 3.3 along b and 4.3 along c). The plasmon is given for light polarised along a, where the crystal conducts best. That polarisation's ε₁ first rises through zero at 0.88 eV, but with an ε₂ of 31 that is too damped to count as a plasmon. The lowest zero that is sharp, or has little loss, is the plasmon at 12.48 eV.", "Up to 8 eV, the mean ε₂ of the transitions between bands has a local peak of 38 at 2.7 eV. For light polarised along a, the ε₂ of the transitions between bands is already over 1 at 0.3 eV, the lowest energy that is looked at, so no onset is given. A clear window, in which it stays under 1 just above the plasmon, is looked for only where the plasmon lies under 5 eV.", "The absorption of a small sphere of it in water has no strong, clear peak between 0.5 and 5 eV, but rises to 66 μm² per μm³ by 5 eV. The sphere's plasmon needs ε₁ near −3.5 and a small ε₂.", "From 0.57 eV to 0.87 eV, ε₁ is negative for one polarisation and positive for another, and that is the widest of several such stretches. But to count as hyperbolic it has to be larger in size than ε₂ in both, and no such range is 0.05 eV wide. Within that stretch it comes nearest at 0.68 eV, where ε is −19 + 34i along a, 18 + 30i along b and −1.9 + 50i along c."]}, "run_times": {"this_property": ["r²SCAN single point with independent-particle optics (8 atoms, 800 k-points, 200-point k-mesh for the optics, 141 bands, k·p interpolation between the k-points, spin-polarised): 65 s on 16 vCPUs (AMD EPYC)."]}}